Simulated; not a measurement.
{"material": "amorphous Zn₅₃Sn₄₇ oxide", "family": "amorphous oxide semiconductors", "design": {"base": "Sn", "second": "Zn", "second_percent": 53, "third": null, "third_percent": 0, "fourth": null, "fourth_percent": 0}, "nominal_atomic_percent": {"O": 59.51, "Sn": 19.03, "Zn": 21.46}, "method": "One cell of this glass, which learned potentials quenched from the melt and DFT then relaxed. One cell's values scatter about the glass's. Springs kept the hot anions from pairing. So fast a quench leaves more disorder than a real glass has, and the composition may really crystallise or unmix. VASP then calculated the cells in r²SCAN+rVV10 at one k-point, without spin. A cell counts as relaxed if no force is over 0.15 eV/Å. A learned potential proposes how the ions follow a strain or a field, and directions in which it slides are pinned. That can leave one cell's modulus a fifth too high. The moduli are Voigt's averages, an upper bound. Neighbours are counted within 1.32 times the cation's usual distance to its three nearest anions, and their means are over the cations. The mean bond length averages each kind of bond's median. The formation energy is from the elements' crystals and molecules, whose runs had their own cutoff and k-meshes, with no correction. The electrons' responses are plain r²SCAN's. ε∞ is from our DFT code, by perturbation theory on a 3×3×3 mesh, with the cells as VASP had relaxed them. The ions' part of κ is VASP's, with Born charges from a finite field at one k-point. The spectrum is VASP's, of independent electrons on a 3×3×3 mesh, with the empty bands raised by HSE06's shift. Tauc's line is fitted where α is 30,000 to 200,000 per cm, and no gap is given where it ends well below the cells' lowest transitions. The index is at 633 nm, from our DFT code's ε∞, with that spectrum's dispersion.", "check_against_measurements": {"summary": "Against measurements on dense films and bulk glasses of oxides and oxynitrides, this method's mean error, and its root-mean-square error in a change, were: density 1% low and 5% (45 cases); Young's modulus 18% low and 21% (29 cases); index 1% high and 3% (34 cases); dielectric constant κ 3% low and 37% (76 cases); Tauc gap 13% low and 23% (31 cases, and 1 with no value). Over amorphous materials of all sorts, they were 1% high and 2% for 50 bond lengths, and 1% high and 13% for 53 coordination numbers. No formation energy or thermal conductivity was compared. Those cases had ε∞ from VASP's finite field at one k-point, so the index and κ with our DFT code's ε∞ haven't been compared with measurements.", "properties": {"density": {"bar": "met", "least_change_taken_as_resolved": "12%"}, "Young's modulus": {"bar": "missed, with an error in a change of 21% (23% among films), against a bar of 11% and 64% for predicting no change", "least_change_taken_as_resolved": "26%"}, "refractive index": {"bar": "missed, with an error in a change of 4.1% among films, against a bar of 3.5% and 19% for predicting no change", "least_change_taken_as_resolved": "7%"}, "dielectric constant κ": {"bar": "missed, with an error in a change of 37% (45% among films), against a bar of 15% and 90% for predicting no change", "least_change_taken_as_resolved": "57%"}, "mean bond length": {"bar": "missed, with an error in a change of 2.7% among films, against a bar of 2% and 22% for predicting no change", "least_change_taken_as_resolved": "4%"}, "mean coordination number": {"bar": "missed, with an error in a change of 13% (15% among films), against a bar of 10% and 69% for predicting no change", "least_change_taken_as_resolved": "17%"}}}, "atoms_in_the_cell": {"O": 60, "Sn": 19, "Zn": 22}, "density_g_per_cm3": 6.262, "youngs_modulus_gpa": 120.293, "mean_coordination": 5.195, "mean_bond_length_angstrom": 2.04, "formation_energy_ev_per_atom": -1.69, "static_dielectric_constant": 14.321, "refractive_index": 2.119, "bulk_modulus_gpa": 124.945, "shear_modulus_gpa": 44.901, "electronic_dielectric_constant": 4.262, "hse06_gap_between_levels_at_gamma_ev": 2.348, "failures": [], "structure_from_the_learned_potential": {"cubic_cell_side_angstrom": 10.784, "positions_angstrom": {"O": [[9.584, 3.234, 9.903], [2.319, 5.923, 7.701], [4.344, 5.582, 5.875], [0.931, 0.738, 6.21], [6.36, 4.084, 6.143], [4.354, 3.764, 9.614], [9.308, 9.051, 10.738], [0.498, 1.515, 3.421], [0.301, 9.16, 4.671], [9.76, 1.065, 8.035], [2.019, 8.495, 7.44], [1.715, 6.516, 4.745], [6.697, 10.119, 5.451], [1.32, 10.51, 9.528], [1.172, 9.773, 2.171], [1.249, 7.894, 10.468], [10.161, 0.626, 0.83], [8.937, 2.804, 1.749], [8.65, 2.444, 5.006], [3.565, 0.704, 4.422], [1.105, 4.296, 2.348], [7.758, 6.295, 6.474], [7.57, 5.003, 3.627], [5.443, 6.113, 8.642], [0.496, 5.608, 9.902], [6.728, 9.507, 0.809], [9.895, 5.326, 4.747], [10.106, 8.693, 7.659], [8.146, 6.025, 10.046], [7.798, 0.367, 9.739], [3.962, 3.04, 6.755], [8.956, 3.663, 7.389], [3.989, 10.677, 7.134], [7.189, 8.384, 8.947], [2.852, 5.152, 0.488], [6.526, 4.322, 1.284], [4.084, 2.364, 1.572], [6.717, 1.553, 7.328], [5.492, 6.916, 0.713], [0.124, 7.223, 2.458], [8.659, 7.886, 4.418], [9.678, 5.364, 1.399], [10.327, 6.107, 7.496], [4.209, 8.975, 9.824], [7.03, 3.262, 9.797], [2.674, 7.327, 1.966], [1.328, 2.31, 0.188], [2.911, 3.364, 4.157], [7.747, 7.27, 2.023], [5.917, 7.429, 3.92], [8.529, 10.362, 2.888], [5.334, 9.987, 3.274], [0.89, 3.34, 5.765], [1.28, 3.214, 8.494], [3.124, 8.661, 4.784], [4.86, 8.124, 6.563], [5.932, 2.278, 4.094], [6.647, 1.464, 1.422], [4.634, 4.898, 3.195], [4.861, 1.089, 9.686]], "Sn": [[8.338, 4.285, 0.352], [8.254, 4.399, 5.572], [0.458, 9.671, 0.339], [4.587, 9.944, 5.322], [0.135, 2.497, 1.713], [1.632, 8.195, 3.487], [7.574, 7.812, 0.093], [5.435, 2.573, 0.128], [6.068, 6.006, 2.486], [3.037, 7.1, 6.162], [10.455, 4.404, 8.52], [8.117, 2.065, 8.607], [8.172, 0.2, 0.973], [4.755, 3.77, 4.906], [0.847, 7.233, 8.558], [7.131, 9.085, 3.695], [1.95, 1.748, 4.855], [9.213, 6.351, 3.147], [1.08, 6.066, 1.048]], "Zn": [[0.549, 1.477, 9.269], [7.097, 1.289, 5.462], [2.46, 3.584, 10.117], [10.159, 1.96, 6.228], [10.451, 10.474, 3.408], [3.81, 8.078, 0.69], [9.374, 7.479, 6.201], [6.006, 6.702, 5.71], [4.818, 1.511, 7.759], [2.279, 4.035, 7.023], [4.579, 5.604, 10.325], [7.364, 2.895, 2.912], [5.257, 8.076, 8.433], [1.004, 4.746, 4.384], [4.85, 1.056, 2.834], [7.401, 6.314, 8.322], [3.175, 3.98, 2.203], [5.726, 10.281, 10.125], [8.857, 9.738, 8.742], [2.938, 9.958, 8.593], [5.062, 4.463, 7.713], [0.656, 9.673, 6.499]]}}, "structure_relaxed_by_dft": {"cubic_cell_side_angstrom": 10.726, "positions_angstrom": {"O": [[9.421, 3.102, 9.961], [2.329, 5.913, 7.731], [4.416, 5.642, 5.843], [0.548, 0.535, 5.576], [6.33, 4.015, 6.177], [4.238, 3.78, 9.432], [9.645, 8.592, 10.404], [0.382, 1.731, 3.237], [0.1, 8.775, 4.837], [9.734, 0.996, 8.016], [2.116, 8.509, 7.522], [1.744, 6.457, 4.805], [6.593, 10.019, 5.294], [1.427, 10.555, 9.595], [0.98, 9.705, 2.369], [1.583, 7.932, 10.449], [10.095, 0.533, 0.631], [8.507, 2.407, 1.658], [8.568, 2.493, 5.006], [3.438, 0.706, 4.276], [1.229, 4.505, 2.358], [7.797, 6.392, 6.312], [7.493, 4.865, 3.632], [5.556, 6.12, 8.602], [0.497, 5.687, 10.022], [7.316, 9.218, 1.27], [9.875, 5.307, 4.757], [10.16, 8.662, 7.589], [8.352, 5.746, 9.806], [7.762, 0.226, 9.763], [3.869, 3.098, 6.687], [8.864, 3.638, 7.437], [3.83, 10.713, 6.96], [7.285, 8.285, 8.945], [3.042, 5.194, 0.476], [6.166, 4.304, 1.059], [3.904, 2.321, 1.508], [6.684, 1.376, 7.282], [5.532, 7.0, 0.717], [0.094, 7.076, 2.316], [8.547, 7.821, 4.012], [9.569, 4.635, 1.604], [10.281, 6.096, 7.533], [4.428, 9.064, 9.883], [6.861, 3.066, 9.709], [2.756, 7.43, 2.088], [1.246, 2.514, 0.284], [2.862, 3.409, 4.143], [7.858, 6.487, 1.611], [5.922, 7.415, 3.738], [8.43, 10.69, 3.15], [5.164, 9.888, 3.135], [0.864, 3.232, 5.765], [1.07, 3.297, 8.511], [2.977, 8.677, 4.846], [4.875, 8.155, 6.549], [5.85, 2.226, 4.052], [6.186, 0.996, 1.053], [4.587, 4.888, 3.201], [4.581, 1.033, 9.45]], "Sn": [[8.031, 4.148, 0.348], [8.209, 4.445, 5.647], [0.551, 9.616, 0.414], [4.5, 9.924, 5.217], [10.69, 2.885, 1.689], [1.516, 8.099, 3.562], [7.849, 7.694, 0.047], [5.156, 2.492, 10.723], [6.006, 5.932, 2.405], [3.06, 7.101, 6.225], [10.19, 4.52, 8.729], [8.052, 1.943, 8.568], [8.157, 0.412, 1.136], [4.725, 3.78, 4.896], [0.843, 7.284, 8.577], [7.057, 9.129, 3.452], [1.843, 1.773, 4.657], [9.192, 6.138, 3.067], [1.42, 6.204, 1.045]], "Zn": [[0.446, 1.521, 9.459], [7.06, 1.198, 5.408], [2.35, 3.74, 10.002], [10.092, 1.99, 6.278], [10.331, 10.505, 3.719], [3.97, 8.196, 0.832], [9.531, 7.526, 5.888], [6.022, 6.825, 5.584], [4.753, 1.572, 7.573], [2.151, 4.026, 7.068], [4.759, 5.565, 10.292], [7.528, 2.836, 3.26], [5.302, 8.079, 8.441], [1.09, 4.708, 4.409], [4.759, 1.042, 2.722], [7.475, 6.359, 8.178], [3.165, 3.951, 2.186], [5.83, 10.407, 10.159], [8.971, 9.684, 8.707], [3.122, 10.138, 8.724], [5.001, 4.532, 7.651], [0.822, 9.624, 6.507]]}}, "run_times": ["r²SCAN response to a field in our DFT code, 4 runs (99 to 101 atoms): 26 to 36 s each on one H100."]}